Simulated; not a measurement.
{"material": "RhBi on ZnO(000-1)", "family": "contacts to zinc oxide and gallium oxide", "design": {"semiconductor": "ZnO", "face": "(000-1)", "contact": "RhBi"}, "name": "RhBi on ZnO(000-1)", "semiconductor": "ZnO", "semiconductor_face": "(000-1)", "contact": "RhBi", "contact_structure": "relaxed from COD 9008914", "contact_space_group": "P6_3/mmc", "spin": "none, so any magnetic order is left out", "terminating_element": null, "segregated_element": null, "method": "Periodic cells of alternating semiconductor and contact, each with two interfaces and its own orientation of the contact, which takes the strain. The learned potential PET-MAD chose each cell's endings and arrangement. Our DFT code then relaxed all but the semiconductor's middle in r²SCAN (PAW, 480 eV). A barrier joins r²SCAN's Fermi level to the bulk's HSE06 band edges through the electrostatic potential in that middle, with spin–orbit coupling in the valence edge. It is the named face's, and the interface energy is the mean of that face's and the opposite one's. The interface energy is against the bulk semiconductor and the strained contact, whose strain energy is the learned potential's, at the chemical potentials given, which are in the middle of any range that is left free, and against the pure element for any added atoms. That with no reservoir has each cell at the potentials that favour it least, of those that the two crystals allow. A relaxation has settled once its forces are under 0.12 eV/Å and the next step promises under 0.03 eV, or once they are under 0.35 eV/Å and two steps have gained under 0.03 eV.", "check_against_measurements": {"summary": "This method failed its comparison with measurements on such contacts. Against published electron barriers of 28 contacts on ZnO and β-Ga₂O₃, it was 0.57 eV off (root mean square), and 0.28 eV too low on average. The difference between two contacts was 0.75 eV off, which is worse than the 0.25 eV of predicting none, as it makes barriers vary with the metal far more than measured ones do. Compounds and interface energies are unchecked. That comparison came before the search was made to favour stoichiometric faces, and a rerun of most of its cases was still worse than predicting none. The calculated gaps of ZnO and β-Ga₂O₃ are only 2.50 and 4.19 eV, against a measured 3.35 (as quoted in Allen's thesis, University of Canterbury, 2008) and 4.88 (as quoted by Mock et al., Physical Review B 96, 245205, 2017), so hole barriers are probably too low. So these values are this method's, and aren't known to be a real contact's.", "properties": {}}, "notes": ["on this polar face the barrier is rough, as the potential's slope in the semiconductor's middle is followed in a straight line to the face", "every interface is clean and at 0 K; the search lets the outer 3 to 4 Å of each crystal mix, which for a reactive metal can take up most or all of the contact, as that may be only 11 Å thick", "the search is short and can miss the lowest arrangement, and the barriers have no image lowering or band bending", "the k-mesh is shifted to leave out the zone's centre, so states at a band's very edge aren't sampled; a negative barrier means that the Fermi level lies in the band, and its size is rough", "VASP supplied the band edges' small steps from the k-mesh to the true extrema, and the spin–orbit shift", "in choosing the cells, any more or less O than a stoichiometric face has was priced at whichever end of the semiconductor's range of chemical potentials favours it least", "the search could add or remove outer atoms, so the element that meets the contact needn't be the one that usually ends this face"], "electron_barrier_eV": 1.17, "hole_barrier_eV": 1.33, "hse06_band_gap_eV": 2.5, "interface_energy_J_per_m2": 1.26, "interface_energy_with_no_reservoir_J_per_m2": 1.37, "values_are": "means over the cells", "cells_without_a_result": 0, "barrier_standard_error_eV": 0.19, "barrier_standard_error_is": "from the 0.27 eV by which such a contact's cells usually scatter", "chemical_potentials_against_the_elements_eV": {"Zn": -1.64, "O": -1.64, "Rh": -0.19, "Bi": -0.19}, "cells": [{"contact_face": "(0001)", "contact_strains_percent": [3.8, 3.8], "area_angstrom2": 63.6, "formula": "Bi24O63Rh20Zn63", "electron_barrier_eV": 1.15, "hole_barrier_eV": 1.34, "interface_energy_J_per_m2": 1.18, "rough_electron_barrier_at_the_opposite_face_eV": -0.51, "k_mesh": [4, 4, 1], "largest_force_eV_per_angstrom": 0.097, "relaxation_settled": true, "thickest_mixed_layer_angstrom": 0.0, "contact_atoms": 44, "contact_atoms_over_3.6_angstrom_from_the_semiconductors": 35, "structure_from_the_learned_potential": {"lattice_angstrom": [[6.478, 5.61, 0.0], [-8.097, 2.805, 0.0], [-2.143, -2.583, 39.786]], "species": ["Bi", "Bi", "Bi", "Bi", "Rh", "Rh", "Rh", "Rh", "Bi", "Bi", "Bi", "Bi", "Zn", "Zn", "Zn", "Zn", "Zn", "Zn", "O", "O", "O", "O", "O", "Zn", "O", "O", "Zn", "Zn", "Zn", "Zn", "Zn", "Zn", "Zn", "O", "O", "O", "O", "O", "O", "O", "Zn", "Zn", "Zn", "Zn", "Zn", "Zn", "Zn", "O", "O", "O", "O", "O", "O", "O", "Zn", "Zn", "Zn", "Zn", "Zn", "Zn", "Zn", "O", "O", "O", "O", "O", "O", "O", "Zn", "Zn", "Zn", "Zn", "Zn", "Zn", "Zn", "O", "O", "O", "O", "O", "O", "O", "Zn", "Zn", "Zn", "Zn", "Zn", "Zn", "Zn", "O", "O", "O", "O", "O", "O", "O", "Zn", "Zn", "Zn", "Zn", "Zn", "Zn", "Zn", "O", "O", "O", "O", "O", "O", "O", "Zn", "Zn", "Zn", "Zn", "Zn", "Zn", "Zn", "O", "O", "O", "O", "O", "O", "O", "Zn", "Zn", "Zn", "Zn", "Zn", "Zn", "Zn", "O", "O", "O", "O", "O", "O", "O", "Bi", "Bi", "Bi", "Bi", "Rh", "Rh", "Rh", "Rh", "Bi", "Bi", "Bi", "Bi", "Rh", "Rh", "Rh", "Rh", "Bi", "Bi", "Bi", "Bi", "Rh", "Rh", "Rh", "Rh", "Bi", "Bi", "Bi", "Bi", "Rh", "Rh", "Rh", "Rh"], "cartesian_positions_angstrom": [[-4.793, 2.719, -15.857], [-0.799, 1.299, -15.896], [2.529, 4.108, -15.896], [-1.561, 5.581, -15.908], [0.055, 3.664, -14.706], [-0.752, 7.95, -14.484], [3.241, 6.41, -14.434], [-3.922, 5.043, -14.484], [-2.269, 3.152, -13.34], [0.752, 5.93, -13.329], [1.673, 1.919, -13.337], [4.942, 4.589, -13.246], [1.598, 2.787, -10.737], [-3.267, 5.655, -10.795], [0.038, 5.603, -10.717], [-1.628, 2.847, -10.718], [3.27, 5.64, -10.866], [-1.632, 8.38, -10.74], [3.206, 3.778, -10.168], [0.006, 3.74, -10.1], [-1.604, 6.515, -10.134], [-1.607, 0.957, -10.158], [-3.26, 3.82, -10.085], [-4.854, 2.816, -10.435], [1.693, 6.545, -10.09], [-6.518, 3.7, -10.073], [0.005, 3.742, -8.096], [3.239, 3.755, -8.15], [-1.618, 6.545, -8.117], [-3.226, 3.774, -8.062], [-1.624, 0.938, -8.138], [1.64, 6.526, -8.07], [-6.501, 3.745, -8.051], [-4.854, 2.809, -7.534], [-1.64, 8.41, -7.519], [3.26, 5.606, -7.514], [-1.618, 2.804, -7.527], [0.002, 5.617, -7.522], [-3.245, 5.641, -7.518], [1.632, 2.817, -7.524], [-4.857, 2.806, -5.514], [-3.241, 5.62, -5.516], [-1.618, 2.804, -5.518], [-0.001, 5.611, -5.515], [-0.007, -0.001, -5.515], [1.623, 2.811, -5.517], [3.246, 5.608, -5.515], [-6.479, 3.742, -4.93], [3.238, 3.743, -4.918], [-3.237, 3.746, -4.93], [-1.618, 6.547, -4.922], [-1.618, 0.94, -4.92], [0.0, 3.742, -4.926], [1.623, 6.546, -4.928], [-6.478, 3.74, -2.929], [3.239, 3.74, -2.929], [-3.239, 3.74, -2.929], [-1.619, 6.545, -2.929], [-1.619, 0.935, -2.929], [0.0, 3.74, -2.929], [1.619, 6.545, -2.929], [-4.858, 2.805, -2.296], [-3.239, 5.61, -2.296], [-1.619, 2.805, -2.296], [0.0, 5.61, -2.296], [0.0, 0.0, -2.296], [1.619, 2.805, -2.296], [3.239, 5.61, -2.296], [-4.858, 2.805, -0.316], [-3.239, 5.61, -0.316], [-1.619, 2.805, -0.316], [0.0, 5.61, -0.316], [0.0, 0.0, -0.316], [1.619, 2.805, -0.316], [3.239, 5.61, -0.316], [-6.478, 3.74, 0.316], [3.239, 3.74, 0.316], [-3.239, 3.74, 0.316], [-1.619, 6.545, 0.316], [-1.619, 0.935, 0.316], [0.0, 3.74, 0.316], [1.619, 6.545, 0.316], [-6.478, 3.74, 2.296], [3.239, 3.74, 2.296], [-3.239, 3.74, 2.296], [-1.619, 6.545, 2.296], [-1.619, 0.935, 2.296], [0.0, 3.74, 2.296], [1.619, 6.545, 2.296], [-4.858, 2.805, 2.929], [-3.239, 5.61, 2.929], [-1.619, 2.805, 2.929], [0.0, 5.61, 2.929], [0.0, 0.0, 2.929], [1.619, 2.805, 2.929], [3.239, 5.61, 2.929], [-4.861, 2.808, 4.908], [-3.245, 5.6, 4.904], [-1.628, 2.799, 4.913], [0.001, 5.605, 4.915], [-0.005, -0.002, 4.908], [1.623, 2.806, 4.909], [3.243, 5.603, 4.914], [-6.483, 3.74, 5.529], [3.244, 3.734, 5.547], [-3.244, 3.74, 5.549], [-1.629, 6.54, 5.519], [-1.618, 0.932, 5.538], [-0.002, 3.73, 5.518], [1.624, 6.548, 5.516], [-1.64, 6.523, 7.493], [-6.497, 3.746, 7.507], [3.262, 3.735, 7.532], [-3.252, 3.735, 7.535], [1.633, 6.561, 7.497], [-0.007, 3.709, 7.501], [-1.615, 0.928, 7.527], [0.001, 5.603, 8.032], [3.236, 5.606, 8.118], [-1.634, 2.802, 8.128], [-1.615, 8.383, 8.132], [1.635, 2.809, 8.136], [-4.886, 2.821, 8.144], [-3.23, 5.596, 8.216], [0.096, 5.545, 9.987], [3.236, 5.73, 10.113], [-5.015, 2.781, 10.123], [-1.594, 2.757, 10.135], [-1.661, 8.336, 10.111], [1.611, 2.896, 10.116], [-3.182, 5.545, 10.2], [-0.032, 3.749, 10.665], [-1.584, 0.908, 10.691], [1.59, 6.553, 10.662], [-6.591, 3.83, 10.772], [3.304, 3.78, 10.753], [-3.315, 3.643, 10.78], [-1.526, 6.47, 10.789], [0.513, 1.503, 12.858], [-0.625, 5.884, 12.879], [3.528, 4.257, 12.963], [-3.633, 3.019, 12.96], [-2.034, 1.061, 14.049], [1.134, 3.858, 14.123], [-6.106, 2.479, 14.164], [-2.916, 5.303, 14.216], [-1.264, 3.399, 15.53], [-2.068, 7.646, 15.556], [1.977, 6.203, 15.531], [-5.35, 4.82, 15.591], [-2.103, 1.09, 16.863], [-6.141, 2.462, 16.938], [1.156, 3.891, 16.924], [-2.879, 5.276, 16.954], [0.343, 1.547, 18.311], [-3.701, 2.943, 18.307], [3.592, 4.351, 18.306], [-0.459, 5.747, 18.319], [-2.078, 1.08, 19.658], [-6.131, 2.481, 19.717], [1.168, 3.89, 19.718], [-2.881, 5.282, 19.724], [-2.083, 7.62, 21.101], [1.958, 6.218, 21.101], [-5.324, 4.818, 21.104], [-1.272, 3.417, 21.102], [-2.095, 1.073, 22.396], [-6.142, 2.47, 22.492], [1.138, 3.886, 22.505], [-2.896, 5.287, 22.493]]}, "structure_relaxed_in_r2scan": {"lattice_angstrom": [[6.478, 5.61, 0.0], [-8.097, 2.805, 0.0], [-2.133, -2.586, 39.836]], "species": ["Bi", "Bi", "Bi", "Bi", "Rh", "Rh", "Rh", "Rh", "Bi", "Bi", "Bi", "Bi", "Zn", "Zn", "Zn", "Zn", "Zn", "Zn", "O", "O", "O", "O", "O", "Zn", "O", "O", "Zn", "Zn", "Zn", "Zn", "Zn", "Zn", "Zn", "O", "O", "O", "O", "O", "O", "O", "Zn", "Zn", "Zn", "Zn", "Zn", "Zn", "Zn", "O", "O", "O", "O", "O", "O", "O", "Zn", "Zn", "Zn", "Zn", "Zn", "Zn", "Zn", "O", "O", "O", "O", "O", "O", "O", "Zn", "Zn", "Zn", "Zn", "Zn", "Zn", "Zn", "O", "O", "O", "O", "O", "O", "O", "Zn", "Zn", "Zn", "Zn", "Zn", "Zn", "Zn", "O", "O", "O", "O", "O", "O", "O", "Zn", "Zn", "Zn", "Zn", "Zn", "Zn", "Zn", "O", "O", "O", "O", "O", "O", "O", "Zn", "Zn", "Zn", "Zn", "Zn", "Zn", "Zn", "O", "O", "O", "O", "O", "O", "O", "Zn", "Zn", "Zn", "Zn", "Zn", "Zn", "Zn", "O", "O", "O", "O", "O", "O", "O", "Bi", "Bi", "Bi", "Bi", "Rh", "Rh", "Rh", "Rh", "Bi", "Bi", "Bi", "Bi", "Rh", "Rh", "Rh", "Rh", "Bi", "Bi", "Bi", "Bi", "Rh", "Rh", "Rh", "Rh", "Bi", "Bi", "Bi", "Bi", "Rh", "Rh", "Rh", "Rh"], "cartesian_positions_angstrom": [[-4.791, 2.731, -15.91], [-0.785, 1.3, -15.973], [2.531, 4.11, -15.978], [-1.56, 5.579, -15.978], [0.053, 3.661, -14.774], [-0.77, 7.916, -14.61], [3.262, 6.412, -14.606], [-3.94, 5.066, -14.612], [-2.302, 3.155, -13.391], [0.781, 5.936, -13.379], [1.663, 1.894, -13.376], [4.924, 4.601, -13.227], [1.586, 2.764, -10.778], [-3.246, 5.682, -10.791], [0.058, 5.598, -10.768], [-1.631, 2.858, -10.768], [3.287, 5.6, -10.788], [-1.656, 8.372, -10.768], [3.191, 3.736, -10.132], [0.005, 3.737, -10.106], [-1.572, 6.51, -10.114], [-1.611, 0.977, -10.132], [-3.265, 3.834, -10.096], [-4.857, 2.818, -10.449], [1.705, 6.544, -10.083], [-6.534, 3.678, -10.072], [0.004, 3.742, -8.127], [3.234, 3.741, -8.145], [-1.608, 6.544, -8.131], [-3.223, 3.776, -8.094], [-1.622, 0.944, -8.142], [1.64, 6.523, -8.086], [-6.508, 3.741, -8.077], [-4.853, 2.81, -7.524], [-1.641, 8.408, -7.496], [3.259, 5.601, -7.498], [-1.62, 2.81, -7.508], [0.007, 5.61, -7.5], [-3.239, 5.638, -7.499], [1.622, 2.808, -7.501], [-4.856, 2.807, -5.528], [-3.24, 5.619, -5.52], [-1.618, 2.806, -5.525], [0.0, 5.61, -5.519], [-0.006, -0.001, -5.517], [1.621, 2.809, -5.52], [3.246, 5.608, -5.519], [-6.477, 3.739, -4.914], [3.238, 3.742, -4.904], [-3.239, 3.744, -4.914], [-1.617, 6.545, -4.905], [-1.619, 0.941, -4.905], [-0.0, 3.741, -4.908], [1.623, 6.548, -4.913], [-6.478, 3.74, -2.929], [3.239, 3.74, -2.929], [-3.239, 3.74, -2.929], [-1.619, 6.545, -2.929], [-1.619, 0.935, -2.929], [0.0, 3.74, -2.929], [1.619, 6.545, -2.929], [-4.858, 2.805, -2.296], [-3.239, 5.61, -2.296], [-1.619, 2.805, -2.296], [0.0, 5.61, -2.296], [0.0, 0.0, -2.296], [1.619, 2.805, -2.296], [3.239, 5.61, -2.296], [-4.858, 2.805, -0.316], [-3.239, 5.61, -0.316], [-1.619, 2.805, -0.316], [0.0, 5.61, -0.316], [0.0, 0.0, -0.316], [1.619, 2.805, -0.316], [3.239, 5.61, -0.316], [-6.478, 3.74, 0.316], [3.239, 3.74, 0.316], [-3.239, 3.74, 0.316], [-1.619, 6.545, 0.316], [-1.619, 0.935, 0.316], [0.0, 3.74, 0.316], [1.619, 6.545, 0.316], [-6.478, 3.74, 2.296], [3.239, 3.74, 2.296], [-3.239, 3.74, 2.296], [-1.619, 6.545, 2.296], [-1.619, 0.935, 2.296], [0.0, 3.74, 2.296], [1.619, 6.545, 2.296], [-4.858, 2.805, 2.929], [-3.239, 5.61, 2.929], [-1.619, 2.805, 2.929], [0.0, 5.61, 2.929], [0.0, 0.0, 2.929], [1.619, 2.805, 2.929], [3.239, 5.61, 2.929], [-4.861, 2.81, 4.915], [-3.246, 5.599, 4.908], [-1.63, 2.799, 4.923], [0.001, 5.605, 4.924], [-0.006, -0.001, 4.916], [1.624, 2.806, 4.916], [3.244, 5.603, 4.923], [-6.484, 3.74, 5.526], [3.245, 3.732, 5.544], [-3.246, 3.741, 5.548], [-1.632, 6.538, 5.512], [-1.618, 0.931, 5.538], [-0.001, 3.728, 5.513], [1.624, 6.55, 5.509], [-1.648, 6.518, 7.494], [-6.502, 3.749, 7.512], [3.264, 3.73, 7.539], [-3.256, 3.738, 7.544], [1.632, 6.568, 7.499], [-0.005, 3.703, 7.506], [-1.614, 0.926, 7.542], [-0.001, 5.601, 8.008], [3.23, 5.602, 8.102], [-1.637, 2.803, 8.116], [-1.612, 8.375, 8.125], [1.637, 2.808, 8.14], [-4.892, 2.824, 8.144], [-3.231, 5.593, 8.231], [0.09, 5.542, 9.96], [3.227, 5.732, 10.102], [-5.035, 2.789, 10.129], [-1.599, 2.757, 10.134], [-1.659, 8.318, 10.113], [1.618, 2.903, 10.129], [-3.176, 5.54, 10.232], [-0.035, 3.749, 10.643], [-1.587, 0.9, 10.634], [1.578, 6.554, 10.638], [-6.611, 3.837, 10.781], [3.311, 3.786, 10.775], [-3.328, 3.632, 10.79], [-1.511, 6.451, 10.803], [0.489, 1.512, 12.874], [-0.579, 5.866, 12.896], [3.541, 4.282, 12.967], [-3.626, 3.012, 12.964], [-2.03, 1.075, 14.048], [1.135, 3.865, 14.096], [-6.11, 2.494, 14.139], [-2.904, 5.301, 14.17], [-1.29, 3.4, 15.547], [-2.088, 7.638, 15.553], [1.954, 6.204, 15.549], [-5.362, 4.825, 15.589], [-2.126, 1.081, 16.864], [-6.166, 2.454, 16.919], [1.115, 3.89, 16.898], [-2.921, 5.282, 16.935], [0.336, 1.551, 18.297], [-3.706, 2.94, 18.286], [3.579, 4.36, 18.285], [-0.468, 5.748, 18.304], [-2.066, 1.089, 19.648], [-6.109, 2.493, 19.682], [1.183, 3.892, 19.675], [-2.884, 5.276, 19.686], [-2.06, 7.618, 21.11], [1.983, 6.226, 21.116], [-5.298, 4.824, 21.121], [-1.25, 3.426, 21.107], [-2.041, 1.081, 22.384], [-6.11, 2.484, 22.435], [1.173, 3.892, 22.432], [-2.856, 5.292, 22.444]]}}, {"contact_face": "(10-10)", "contact_strains_percent": [4.6, -1.5], "area_angstrom2": 72.7, "formula": "Bi24O72Rh18Zn72", "electron_barrier_eV": 1.19, "hole_barrier_eV": 1.31, "interface_energy_J_per_m2": 1.34, "rough_electron_barrier_at_the_opposite_face_eV": -0.59, "k_mesh": [6, 2, 1], "largest_force_eV_per_angstrom": 0.096, "relaxation_settled": true, "thickest_mixed_layer_angstrom": 0.0, "contact_atoms": 42, "contact_atoms_over_3.6_angstrom_from_the_semiconductors": 31, "structure_from_the_learned_potential": {"lattice_angstrom": [[4.858, 2.805, 0.0], [-6.478, 11.219, 0.0], [-0.24, 2.4, 37.297]], "species": ["Rh", "Rh", "Rh", "Rh", "Rh", "Rh", "Bi", "Bi", "Bi", "Bi", "Bi", "Bi", "Zn", "Zn", "Zn", "Zn", "O", "O", "O", "Zn", "O", "O", "O", "Zn", "Zn", "O", "O", "Zn", "Zn", "Zn", "Zn", "Zn", "Zn", "O", "O", "O", "Zn", "Zn", "O", "O", "O", "O", "O", "Zn", "Zn", "Zn", "Zn", "Zn", "Zn", "Zn", "Zn", "Zn", "O", "O", "O", "O", "O", "O", "O", "O", "Zn", "Zn", "Zn", "Zn", "Zn", "Zn", "Zn", "Zn", "O", "O", "O", "O", "O", "O", "O", "O", "Zn", "Zn", "Zn", "Zn", "Zn", "Zn", "Zn", "Zn", "O", "O", "O", "O", "O", "O", "O", "O", "Zn", "Zn", "Zn", "Zn", "Zn", "Zn", "Zn", "Zn", "O", "O", "O", "O", "O", "O", "O", "O", "Zn", "Zn", "Zn", "Zn", "Zn", "Zn", "Zn", "Zn", "O", "O", "O", "O", "O", "O", "O", "O", "Zn", "Zn", "Zn", "Zn", "Zn", "Zn", "Zn", "Zn", "O", "O", "O", "O", "O", "O", "O", "O", "Zn", "Zn", "Zn", "Zn", "Zn", "Zn", "Zn", "Zn", "O", "O", "O", "O", "O", "O", "O", "O", "Bi", "Bi", "Bi", "Bi", "Bi", "Bi", "Rh", "Rh", "Rh", "Rh", "Rh", "Rh", "Bi", "Bi", "Bi", "Bi", "Bi", "Bi", "Rh", "Rh", "Rh", "Rh", "Rh", "Rh", "Bi", "Bi", "Bi", "Bi", "Bi", "Bi"], "cartesian_positions_angstrom": [[1.473, 6.424, -15.362], [-0.667, 10.155, -15.305], [3.641, 2.707, -15.324], [-1.022, 4.99, -15.338], [-3.178, 8.755, -15.3], [1.17, 1.236, -15.305], [-5.422, 9.93, -14.014], [-1.144, 2.471, -13.958], [-3.268, 6.131, -13.961], [0.274, 5.664, -13.172], [-2.034, 9.671, -13.088], [2.525, 1.807, -13.096], [-1.596, 2.821, -10.933], [-3.222, 5.64, -10.948], [-1.614, 8.402, -10.707], [1.596, 2.841, -10.726], [-1.654, 12.147, -10.123], [1.702, 6.606, -10.167], [-0.02, 3.727, -10.105], [0.027, 5.641, -10.472], [-1.652, 6.554, -10.11], [3.228, 3.795, -10.13], [0.038, 9.331, -10.132], [-1.633, 14.036, -10.524], [-0.006, 11.219, -10.525], [-3.256, 9.378, -10.076], [1.622, 0.933, -10.084], [-3.265, 11.217, -10.856], [1.662, 6.576, -8.145], [-0.006, 3.727, -8.091], [-1.641, 6.556, -8.093], [3.223, 3.774, -8.106], [0.017, 9.33, -8.107], [0.02, 5.63, -7.576], [-1.632, 14.034, -7.541], [-0.006, 11.214, -7.54], [-3.234, 9.368, -8.069], [1.631, 0.944, -8.076], [-3.244, 11.226, -7.484], [-1.622, 2.819, -7.499], [-3.234, 5.612, -7.498], [1.624, 2.816, -7.516], [-1.614, 8.424, -7.519], [-1.64, 12.15, -8.077], [-0.001, 11.218, -5.523], [-3.242, 11.222, -5.485], [1.621, 8.414, -5.501], [-1.615, 8.415, -5.511], [3.237, 5.616, -5.501], [0.006, 5.617, -5.551], [-0.004, 0.006, -5.525], [1.619, 2.813, -5.51], [-1.614, 12.162, -4.927], [1.611, 0.942, -4.923], [0.0, 9.355, -4.922], [-3.24, 9.345, -4.924], [1.614, 6.545, -4.92], [-1.61, 6.544, -4.929], [3.241, 3.743, -4.922], [0.0, 3.755, -4.929], [-1.619, 12.154, -2.929], [1.619, 0.935, -2.929], [0.0, 9.35, -2.929], [-3.239, 9.35, -2.929], [1.619, 6.545, -2.929], [-1.619, 6.545, -2.929], [3.239, 3.74, -2.929], [0.0, 3.74, -2.929], [0.0, 11.219, -2.296], [-3.239, 11.219, -2.296], [1.619, 8.415, -2.296], [-1.619, 8.415, -2.296], [3.239, 5.61, -2.296], [0.0, 5.61, -2.296], [0.0, 0.0, -2.296], [1.619, 2.805, -2.296], [0.0, 11.219, -0.316], [-3.239, 11.219, -0.316], [1.619, 8.415, -0.316], [-1.619, 8.415, -0.316], [3.239, 5.61, -0.316], [0.0, 5.61, -0.316], [0.0, 0.0, -0.316], [1.619, 2.805, -0.316], [-1.619, 12.154, 0.316], [1.619, 0.935, 0.316], [0.0, 9.35, 0.316], [-3.239, 9.35, 0.316], [1.619, 6.545, 0.316], [-1.619, 6.545, 0.316], [3.239, 3.74, 0.316], [0.0, 3.74, 0.316], [-1.619, 12.154, 2.296], [1.619, 0.935, 2.296], [0.0, 9.35, 2.296], [-3.239, 9.35, 2.296], [1.619, 6.545, 2.296], [-1.619, 6.545, 2.296], [3.239, 3.74, 2.296], [0.0, 3.74, 2.296], [0.0, 11.219, 2.929], [-3.239, 11.219, 2.929], [1.619, 8.415, 2.929], [-1.619, 8.415, 2.929], [3.239, 5.61, 2.929], [0.0, 5.61, 2.929], [0.0, 0.0, 2.929], [1.619, 2.805, 2.929], [0.01, 11.205, 4.903], [-3.238, 11.216, 4.901], [1.624, 8.402, 4.913], [-1.615, 8.394, 4.907], [3.234, 5.614, 4.913], [-0.011, 5.6, 4.908], [-0.005, 0.01, 4.903], [1.607, 2.813, 4.907], [-1.611, 12.157, 5.49], [1.622, 0.941, 5.517], [0.002, 9.335, 5.53], [-3.229, 9.345, 5.518], [1.604, 6.533, 5.547], [-1.621, 6.532, 5.567], [3.229, 3.744, 5.531], [-0.009, 3.74, 5.568], [-1.578, 12.172, 7.453], [1.636, 0.945, 7.489], [0.003, 9.321, 7.507], [-1.625, 6.517, 7.555], [1.571, 6.509, 7.525], [-0.022, 3.736, 7.556], [3.22, 3.745, 7.508], [-3.214, 9.348, 7.49], [-3.2, 11.236, 8.071], [0.021, 11.209, 8.067], [-1.622, 8.4, 8.161], [0.006, 0.014, 8.069], [3.207, 5.609, 8.15], [1.61, 8.378, 8.147], [1.61, 2.798, 8.162], [-0.024, 5.589, 8.254], [-3.063, 11.309, 10.023], [0.027, 11.168, 10.037], [-1.593, 8.471, 10.139], [4.832, 2.84, 10.038], [3.108, 5.584, 10.125], [1.688, 2.78, 10.138], [1.543, 8.302, 10.122], [-0.04, 5.578, 10.269], [-3.267, 9.438, 10.717], [3.257, 3.737, 10.713], [-1.494, 12.219, 10.71], [0.02, 9.356, 10.711], [-4.788, 12.066, 10.722], [-0.04, 3.66, 10.792], [1.568, 6.507, 10.868], [-1.699, 6.537, 10.794], [-4.636, 10.404, 12.474], [-2.734, 7.203, 12.724], [0.025, 2.446, 12.729], [1.074, 6.228, 13.559], [3.238, 2.463, 13.655], [-1.109, 9.989, 13.661], [3.286, 5.162, 14.861], [1.255, 8.674, 14.864], [-1.175, 7.397, 14.898], [-3.39, 11.133, 14.83], [0.964, 3.701, 14.903], [-0.964, 12.543, 14.914], [-1.312, 4.849, 15.976], [-3.519, 8.555, 16.015], [0.795, 1.097, 16.017], [0.01, 8.119, 17.309], [-2.188, 11.835, 17.29], [2.174, 4.373, 17.311], [0.118, 10.678, 18.434], [4.452, 3.195, 18.428], [2.301, 6.946, 18.414], [-2.296, 9.264, 18.424], [2.017, 1.802, 18.43], [-0.133, 5.544, 18.426], [-2.434, 6.704, 19.537], [-4.584, 10.441, 19.567], [-0.267, 2.979, 19.561], [-1.103, 9.99, 20.869], [3.249, 2.506, 20.855], [1.08, 6.225, 20.85]]}, "structure_relaxed_in_r2scan": {"lattice_angstrom": [[4.858, 2.805, 0.0], [-6.478, 11.219, 0.0], [-0.286, 2.407, 37.249]], "species": ["Rh", "Rh", "Rh", "Rh", "Rh", "Rh", "Bi", "Bi", "Bi", "Bi", "Bi", "Bi", "Zn", "Zn", "Zn", "Zn", "O", "O", "O", "Zn", "O", "O", "O", "Zn", "Zn", "O", "O", "Zn", "Zn", "Zn", "Zn", "Zn", "Zn", "O", "O", "O", "Zn", "Zn", "O", "O", "O", "O", "O", "Zn", "Zn", "Zn", "Zn", "Zn", "Zn", "Zn", "Zn", "Zn", "O", "O", "O", "O", "O", "O", "O", "O", "Zn", "Zn", "Zn", "Zn", "Zn", "Zn", "Zn", "Zn", "O", "O", "O", "O", "O", "O", "O", "O", "Zn", "Zn", "Zn", "Zn", "Zn", "Zn", "Zn", "Zn", "O", "O", "O", "O", "O", "O", "O", "O", "Zn", "Zn", "Zn", "Zn", "Zn", "Zn", "Zn", "Zn", "O", "O", "O", "O", "O", "O", "O", "O", "Zn", "Zn", "Zn", "Zn", "Zn", "Zn", "Zn", "Zn", "O", "O", "O", "O", "O", "O", "O", "O", "Zn", "Zn", "Zn", "Zn", "Zn", "Zn", "Zn", "Zn", "O", "O", "O", "O", "O", "O", "O", "O", "Zn", "Zn", "Zn", "Zn", "Zn", "Zn", "Zn", "Zn", "O", "O", "O", "O", "O", "O", "O", "O", "Bi", "Bi", "Bi", "Bi", "Bi", "Bi", "Rh", "Rh", "Rh", "Rh", "Rh", "Rh", "Bi", "Bi", "Bi", "Bi", "Bi", "Bi", "Rh", "Rh", "Rh", "Rh", "Rh", "Rh", "Bi", "Bi", "Bi", "Bi", "Bi", "Bi"], "cartesian_positions_angstrom": [[1.518, 6.492, -15.452], [-0.47, 10.031, -15.29], [3.727, 2.855, -15.25], [-0.93, 4.985, -15.291], [-3.131, 8.901, -15.351], [1.391, 1.175, -15.479], [-5.32, 9.987, -14.013], [-1.085, 2.519, -13.908], [-3.179, 6.092, -13.915], [0.483, 5.68, -13.178], [-1.923, 9.656, -13.111], [2.456, 1.892, -13.138], [-1.619, 2.806, -10.961], [-3.253, 5.613, -10.979], [-1.632, 8.373, -10.747], [1.566, 2.833, -10.747], [-1.689, 12.126, -10.122], [1.678, 6.584, -10.15], [-0.044, 3.718, -10.1], [-0.009, 5.631, -10.53], [-1.68, 6.535, -10.106], [3.209, 3.78, -10.13], [0.017, 9.316, -10.124], [-1.654, 14.017, -10.52], [-0.037, 11.203, -10.538], [-3.284, 9.367, -10.107], [1.605, 0.913, -10.102], [-3.292, 11.202, -10.954], [1.647, 6.569, -8.169], [-0.025, 3.722, -8.114], [-1.658, 6.546, -8.118], [3.204, 3.773, -8.13], [0.006, 9.316, -8.131], [0.003, 5.622, -7.557], [-1.647, 14.024, -7.539], [-0.021, 11.208, -7.535], [-3.249, 9.364, -8.123], [1.623, 0.933, -8.117], [-3.263, 11.213, -7.472], [-1.637, 2.811, -7.481], [-3.248, 5.602, -7.479], [1.608, 2.804, -7.51], [-1.635, 8.418, -7.512], [-1.663, 12.135, -8.103], [-0.007, 11.216, -5.541], [-3.248, 11.218, -5.495], [1.615, 8.412, -5.504], [-1.624, 8.414, -5.526], [3.231, 5.614, -5.505], [0.0, 5.615, -5.561], [-0.01, 0.002, -5.543], [1.612, 2.809, -5.524], [-1.62, 12.159, -4.916], [1.604, 0.938, -4.912], [-0.008, 9.353, -4.91], [-3.248, 9.341, -4.911], [1.607, 6.542, -4.905], [-1.615, 6.543, -4.914], [3.235, 3.737, -4.911], [-0.003, 3.752, -4.915], [-1.619, 12.154, -2.929], [1.619, 0.935, -2.929], [0.0, 9.35, -2.929], [-3.239, 9.35, -2.929], [1.619, 6.545, -2.929], [-1.619, 6.545, -2.929], [3.239, 3.74, -2.929], [0.0, 3.74, -2.929], [0.0, 11.219, -2.296], [-3.239, 11.219, -2.296], [1.619, 8.415, -2.296], [-1.619, 8.415, -2.296], [3.239, 5.61, -2.296], [0.0, 5.61, -2.296], [0.0, 0.0, -2.296], [1.619, 2.805, -2.296], [0.0, 11.219, -0.316], [-3.239, 11.219, -0.316], [1.619, 8.415, -0.316], [-1.619, 8.415, -0.316], [3.239, 5.61, -0.316], [0.0, 5.61, -0.316], [0.0, 0.0, -0.316], [1.619, 2.805, -0.316], [-1.619, 12.154, 0.316], [1.619, 0.935, 0.316], [0.0, 9.35, 0.316], [-3.239, 9.35, 0.316], [1.619, 6.545, 0.316], [-1.619, 6.545, 0.316], [3.239, 3.74, 0.316], [0.0, 3.74, 0.316], [-1.619, 12.154, 2.296], [1.619, 0.935, 2.296], [0.0, 9.35, 2.296], [-3.239, 9.35, 2.296], [1.619, 6.545, 2.296], [-1.619, 6.545, 2.296], [3.239, 3.74, 2.296], [0.0, 3.74, 2.296], [0.0, 11.219, 2.929], [-3.239, 11.219, 2.929], [1.619, 8.415, 2.929], [-1.619, 8.415, 2.929], [3.239, 5.61, 2.929], [0.0, 5.61, 2.929], [0.0, 0.0, 2.929], [1.619, 2.805, 2.929], [-0.0, 11.201, 4.916], [-3.245, 11.212, 4.916], [1.617, 8.398, 4.922], [-1.622, 8.39, 4.919], [3.226, 5.609, 4.923], [-0.018, 5.595, 4.914], [-0.013, 0.004, 4.916], [1.601, 2.809, 4.918], [-1.618, 12.152, 5.486], [1.612, 0.938, 5.507], [-0.004, 9.326, 5.522], [-3.236, 9.336, 5.505], [1.595, 6.526, 5.542], [-1.627, 6.523, 5.56], [3.22, 3.742, 5.524], [-0.018, 3.737, 5.561], [-1.599, 12.159, 7.472], [1.612, 0.935, 7.498], [-0.01, 9.312, 7.514], [-1.642, 6.499, 7.559], [1.545, 6.495, 7.528], [-0.041, 3.729, 7.559], [3.205, 3.736, 7.516], [-3.237, 9.333, 7.496], [-3.228, 11.218, 8.038], [0.002, 11.191, 8.054], [-1.634, 8.378, 8.128], [-0.017, 0.005, 8.056], [3.185, 5.606, 8.138], [1.597, 8.358, 8.141], [1.588, 2.797, 8.141], [-0.043, 5.575, 8.262], [-3.127, 11.271, 10.014], [-0.005, 11.165, 10.051], [-1.618, 8.464, 10.112], [4.819, 2.812, 10.052], [3.087, 5.575, 10.115], [1.672, 2.762, 10.129], [1.522, 8.29, 10.122], [-0.069, 5.554, 10.286], [-3.275, 9.397, 10.657], [3.234, 3.736, 10.686], [-1.556, 12.18, 10.641], [-0.002, 9.331, 10.683], [-4.823, 12.077, 10.668], [-0.065, 3.633, 10.806], [1.541, 6.489, 10.88], [-1.726, 6.525, 10.796], [-4.625, 10.406, 12.57], [-2.724, 7.212, 12.734], [-0.019, 2.411, 12.736], [1.127, 6.271, 13.523], [3.336, 2.411, 13.698], [-1.045, 10.135, 13.692], [3.298, 5.344, 14.925], [1.42, 8.626, 14.903], [-1.111, 7.562, 14.843], [-3.319, 11.118, 14.876], [1.099, 3.705, 14.807], [-0.937, 12.655, 15.121], [-1.112, 4.979, 15.976], [-3.505, 8.524, 16.034], [0.906, 1.214, 16.054], [0.079, 8.157, 17.298], [-2.194, 11.836, 17.344], [2.229, 4.394, 17.297], [0.163, 10.715, 18.484], [4.533, 3.195, 18.357], [2.373, 6.998, 18.325], [-2.234, 9.264, 18.368], [2.068, 1.87, 18.531], [-0.06, 5.542, 18.478], [-2.361, 6.732, 19.514], [-4.544, 10.462, 19.551], [-0.288, 2.963, 19.528], [-1.136, 9.964, 20.845], [3.478, 2.608, 20.85], [1.159, 6.288, 20.818]]}}], "notes_on_the_results": {"notes": ["the search could add or remove atoms at the chemical potentials given, as if from a reservoir, and the interface energy includes what that gained; had the two crystals been their only source, with pure elements left over, the same cells would give 1.37 J/m², or less if those elements reacted in turn"]}, "run_times": ["structure search with the learned potential PET-MAD, 2 runs (170 to 186 atoms): 612 to 714 s each on 16 vCPUs (AMD EPYC).", "r²SCAN relaxation in our DFT code, 2 runs (170 to 186 atoms): 233 to 700 s each on 16 vCPUs (Intel Xeon).", "r²SCAN single point in our DFT code (170 atoms): 2,879 s on 16 vCPUs (Intel Xeon).", "r²SCAN single point in our DFT code (186 atoms): 418 s on 16 vCPUs (Intel Xeon)."]}